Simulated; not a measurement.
{"formula": "Pb3Ga3Ge2SbO14", "space_group": "P321", "property": "Bader charges", "method": {"name": "r²SCAN, with Bader's analysis of the density", "program": "our DFT code", "known_error": "In our tests on over 100 crystals, our DFT code's and VASP's mean charges of an element differed by 0.01 e in the median, and by about 0.3 e at most, in perchlorates, where our DFT code's match a calculation with all the electrons."}, "notes": ["A Bader charge is not an oxidation state: in a salt it's usually smaller, and in an alloy it also counts how the atoms share the space.", "Our own script averages the atoms' charges, and gives any maximum of the density on a bond between two like atoms of a non-metal or metalloid to those atoms.", "The values leave out spin–orbit coupling.", "The remaining notes are on the crystal's structure and ground state.", "The gap in r²SCAN is typically 20 to 30% too narrow, by our tests.", "With spin–orbit coupling a gap in r²SCAN is usually too narrow, so it needn't be nearer the real one than the gap without."], "structure": {"cell": {"a": 8.465, "c": 5.126}, "sites": [["Pb", "3e", 0.4207, 0, 0], ["Ga", "3f", 0.7523, 0, 0.5], ["Ge", "2d", "1/3", "2/3", 0.4758], ["Sb", "1a", 0, 0, 0], ["O", "2d", "1/3", "2/3", 0.8114], ["O", "6g", 0.0903, 0.2164, 0.7692], ["O", "6g", 0.1655, 0.7041, 0.3308]], "relaxed_in": "r²SCAN", "starting_structure": "a calculated one from the Materials Cloud three-dimensional crystals database, as copied in the data set Massive Atomic Diversity"}, "values": {"mean_charges_e": {"Pb": 1.49, "Ga": 1.97, "Ge": 2.42, "Sb": 3.08, "O": -1.31}, "mean_basin_volumes_Å3": {"Pb": 21.7, "Ga": 8.2, "Ge": 8.1, "Sb": 8.8, "O": 14.5}}, "ground_state": {"method": "r²SCAN", "program": "our DFT code", "energy_above_hull_meV_per_atom": 0, "magnetic_order": "none"}, "run_times": {"this_property": ["Our DFT code, r²SCAN single point with Bader charges (23 atoms, 180 k-points): 16 s on 16 vCPUs (AMD EPYC)."]}}